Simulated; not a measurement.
{"formula": "Sr2ScGaS5", "space_group": "Cmc2_1", "property": "infrared spectrum", "method": {"name": "r²SCAN, from the harmonic vibrations at Γ and the Born charges", "program": "dft", "known_error": "In our tests of r²SCAN on 200 measured infrared and Raman lines of 41 crystals, half of the frequencies were within 1.6% and nine in ten within 7%, soft ones worst, but no intensity was compared with a measurement."}, "notes": ["By symmetry, the optical modes are 9A2, seen in Raman spectra alone; and 17A1 + 8B1 + 17B2, seen in both Raman and infrared spectra.", "Only a few kinds of bond are examined in naming a mode's motion, so it may also stretch others.", "The lines are at their harmonic, transverse frequencies. Stability away from Γ wasn't calculated. Intensities are areas, averaged over directions and for a mole of the formula as it's written. A relative one has the largest as 100, and is null where symmetry forbids the line. Brackets give the direction of the field that is absorbed. Only the main shares of the kinetic energy are given.", "The remaining notes are on the crystal's structure and ground state.", "The gap in r²SCAN is typically 20 to 30% too narrow, by our tests."], "structure": {"cell": {"a": 3.861, "b": 17.436, "c": 12.265}, "sites": [["Sr", "4a", 0, 0.1177, 0], ["Sr", "4a", 0, 0.1299, 0.3634], ["Sc", "4a", 0, 0.2101, 0.6566], ["Ga", "4a", 0, 0.4404, 0.2476], ["S", "4a", 0, 0.0502, 0.6421], ["S", "4a", 0, 0.2919, 0.0191], ["S", "4a", 0, 0.3131, 0.3046], ["S", "4a", 0, 0.3509, 0.678], ["S", "4a", 0, 0.4989, 0.9062]], "relaxed_in": "r²SCAN", "starting_structure": "a calculated one from the Alexandria database"}, "values": {"infrared_active_lines": 42, "strongest_line_cm-1": 233, "its_intensity_km_per_mol": 679, "total_intensity_km_per_mol": 3902, "highest_polar_longitudinal_frequency_cm-1": 408, "lines": [{"frequency_cm-1": 57, "symmetry": "A1 (∥ c)", "relative_intensity": 4, "raman_active": true, "kinetic_energy": "Sr 40%, S 35%, Ga 15%"}, {"frequency_cm-1": 64, "symmetry": "A1 (∥ c)", "relative_intensity": 0, "raman_active": true, "kinetic_energy": "Sr 51%, S 23%, Ga 23%"}, {"frequency_cm-1": 66, "symmetry": "B2 (∥ b)", "relative_intensity": 2, "raman_active": true, "kinetic_energy": "Sr 79%"}, {"frequency_cm-1": 74, "symmetry": "A2", "relative_intensity": null, "raman_active": true, "kinetic_energy": "S 35%, Ga 32%, Sc 19%"}, {"frequency_cm-1": 79, "symmetry": "A2", "relative_intensity": null, "raman_active": true, "kinetic_energy": "Sr 64%, S 19%, Ga 17%"}, {"frequency_cm-1": 88, "symmetry": "B2 (∥ b)", "relative_intensity": 7, "raman_active": true, "kinetic_energy": "S 42%, Ga 31%, Sr 21%"}, {"frequency_cm-1": 89, "symmetry": "A2", "relative_intensity": null, "raman_active": true, "kinetic_energy": "Sr 83%"}, {"frequency_cm-1": 89, "symmetry": "A1 (∥ c)", "relative_intensity": 0, "raman_active": true, "kinetic_energy": "Sr 45%, Ga 33%, S 18%"}, {"frequency_cm-1": 90, "symmetry": "B1 (∥ a)", "relative_intensity": 1, "raman_active": true, "kinetic_energy": "Sr 40%, Ga 35%, S 22%"}, {"frequency_cm-1": 97, "symmetry": "A1 (∥ c)", "relative_intensity": 8, "raman_active": true, "kinetic_energy": "Sr 61%, S 28%"}, {"frequency_cm-1": 100, "symmetry": "B2 (∥ b)", "relative_intensity": 3, "raman_active": true, "kinetic_energy": "Sr 43%, Ga 28%, S 22%"}, {"frequency_cm-1": 104, "symmetry": "B1 (∥ a)", "relative_intensity": 0, "raman_active": true, "kinetic_energy": "Sr 86%"}, {"frequency_cm-1": 106, "symmetry": "B2 (∥ b)", "relative_intensity": 0, "raman_active": true, "kinetic_energy": "Sr 69%, Ga 18%"}, {"frequency_cm-1": 115, "symmetry": "B1 (∥ a)", "relative_intensity": 0, "raman_active": true, "kinetic_energy": "Sc 36%, S 35%, Ga 16%"}, {"frequency_cm-1": 120, "symmetry": "A2", "relative_intensity": null, "raman_active": true, "kinetic_energy": "Sc 37%, Ga 27%, S 25%"}, {"frequency_cm-1": 122, "symmetry": "B2 (∥ b)", "relative_intensity": 4, "raman_active": true, "kinetic_energy": "Sr 49%, S 35%"}, {"frequency_cm-1": 125, "symmetry": "A1 (∥ c)", "relative_intensity": 1, "raman_active": true, "kinetic_energy": "Sr 54%, S 25%"}, {"frequency_cm-1": 138, "symmetry": "B2 (∥ b)", "relative_intensity": 7, "raman_active": true, "kinetic_energy": "S 33%, Sc 24%, Sr 24%"}, {"frequency_cm-1": 138, "symmetry": "A1 (∥ c)", "relative_intensity": 16, "raman_active": true, "kinetic_energy": "S 49%, Sr 37%"}, {"frequency_cm-1": 159, "symmetry": "A1 (∥ c)", "relative_intensity": 0, "raman_active": true, "kinetic_energy": "Sr 38%, S 34%, Ga 17%"}, {"frequency_cm-1": 173, "symmetry": "A2", "relative_intensity": null, "raman_active": true, "kinetic_energy": "S 86%"}, {"frequency_cm-1": 173, "symmetry": "B2 (∥ b)", "relative_intensity": 7, "raman_active": true, "kinetic_energy": "Sr 42%, S 40%"}, {"frequency_cm-1": 177, "symmetry": "B1 (∥ a)", "relative_intensity": 18, "raman_active": true, "kinetic_energy": "S 72%, Sc 25%"}, {"frequency_cm-1": 184, "symmetry": "B1 (∥ a)", "relative_intensity": 34, "raman_active": true, "kinetic_energy": "S 92%"}, {"frequency_cm-1": 187, "symmetry": "B2 (∥ b)", "relative_intensity": 2, "raman_active": true, "kinetic_energy": "S 78%"}, {"frequency_cm-1": 188, "symmetry": "A2", "relative_intensity": null, "raman_active": true, "kinetic_energy": "S 83%"}, {"frequency_cm-1": 192, "symmetry": "A1 (∥ c)", "relative_intensity": 0, "raman_active": true, "kinetic_energy": "S 77%"}, {"frequency_cm-1": 198, "symmetry": "A1 (∥ c)", "relative_intensity": 16, "raman_active": true, "kinetic_energy": "S 82%"}, {"frequency_cm-1": 202, "symmetry": "A2", "relative_intensity": null, "raman_active": true, "kinetic_energy": "S 84%"}, {"frequency_cm-1": 204, "symmetry": "B2 (∥ b)", "relative_intensity": 0, "raman_active": true, "kinetic_energy": "S 86%"}, {"frequency_cm-1": 204, "symmetry": "B1 (∥ a)", "relative_intensity": 55, "raman_active": true, "kinetic_energy": "S 83%"}, {"frequency_cm-1": 224, "symmetry": "A1 (∥ c)", "relative_intensity": 11, "raman_active": true, "kinetic_energy": "S 82%"}, {"frequency_cm-1": 225, "symmetry": "B2 (∥ b)", "relative_intensity": 46, "raman_active": true, "kinetic_energy": "S 80%"}, {"frequency_cm-1": 233, "symmetry": "B1 (∥ a)", "relative_intensity": 100, "raman_active": true, "kinetic_energy": "S 79%, Sc 20%"}, {"frequency_cm-1": 235, "symmetry": "A2", "relative_intensity": null, "raman_active": true, "kinetic_energy": "S 76%, Sc 22%"}, {"frequency_cm-1": 240, "symmetry": "B2 (∥ b)", "relative_intensity": 32, "raman_active": true, "kinetic_energy": "S 84%"}, {"frequency_cm-1": 251, "symmetry": "A1 (∥ c)", "relative_intensity": 23, "raman_active": true, "kinetic_energy": "S 73%, Sc 25%"}, {"frequency_cm-1": 272, "symmetry": "A1 (∥ c)", "relative_intensity": 6, "raman_active": true, "kinetic_energy": "S 79%, Sc 18%"}, {"frequency_cm-1": 281, "symmetry": "B2 (∥ b)", "relative_intensity": 14, "raman_active": true, "kinetic_energy": "S 73%, Sc 16%"}, {"frequency_cm-1": 292, "symmetry": "A1 (∥ c)", "relative_intensity": 15, "raman_active": true, "kinetic_energy": "S 73%, Sc 24%"}, {"frequency_cm-1": 295, "symmetry": "B2 (∥ b)", "relative_intensity": 3, "raman_active": true, "kinetic_energy": "S 89%"}, {"frequency_cm-1": 300, "symmetry": "B1 (∥ a)", "relative_intensity": 31, "raman_active": true, "kinetic_energy": "S 78%, Ga 22%", "motion": "stretches Ga–S"}, {"frequency_cm-1": 301, "symmetry": "A2", "relative_intensity": null, "raman_active": true, "kinetic_energy": "S 78%, Ga 22%", "motion": "stretches Ga–S"}, {"frequency_cm-1": 314, "symmetry": "B2 (∥ b)", "relative_intensity": 0, "raman_active": true, "kinetic_energy": "S 92%", "motion": "stretches Ga–S"}, {"frequency_cm-1": 315, "symmetry": "A1 (∥ c)", "relative_intensity": 22, "raman_active": true, "kinetic_energy": "S 78%"}, {"frequency_cm-1": 320, "symmetry": "A1 (∥ c)", "relative_intensity": 0, "raman_active": true, "kinetic_energy": "S 68%, Sc 31%"}, {"frequency_cm-1": 321, "symmetry": "B2 (∥ b)", "relative_intensity": 44, "raman_active": true, "kinetic_energy": "S 66%, Sc 33%"}, {"frequency_cm-1": 327, "symmetry": "A1 (∥ c)", "relative_intensity": 11, "raman_active": true, "kinetic_energy": "S 72%, Ga 20%", "motion": "stretches Ga–S"}, {"frequency_cm-1": 352, "symmetry": "B2 (∥ b)", "relative_intensity": 9, "raman_active": true, "kinetic_energy": "S 55%, Sc 34%"}, {"frequency_cm-1": 388, "symmetry": "A1 (∥ c)", "relative_intensity": 19, "raman_active": true, "kinetic_energy": "S 68%, Ga 31%", "motion": "stretches Ga–S"}, {"frequency_cm-1": 406, "symmetry": "B2 (∥ b)", "relative_intensity": 2, "raman_active": true, "kinetic_energy": "S 66%, Ga 33%", "motion": "stretches Ga–S"}]}, "ground_state": {"method": "r²SCAN", "program": "dft", "energy_above_hull_meV_per_atom": 13, "magnetic_order": "none"}, "notes_on_the_results": {"notes": ["The Born charges, as means over directions and each element's atoms, are 2.60 for Sr, 3.43 for Sc, 2.50 for Ga and −2.23 for S. A line's dipole needn't follow from the mean Born charges, since their principal values run from 2.46 to 4.44 for Sc, from 1.89 to 2.95 for Ga and from −3.28 to −1.40 for S."]}, "run_times": {"this_property": ["r²SCAN DFPT Γ-point phonons, permittivity and Born charges with their ground state (18 atoms, 40 k-points, further k-points of its own for the field's response): 88 s on 16 vCPUs (AMD EPYC)."]}}